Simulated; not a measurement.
{"formula": "DyNiAl4", "space_group": "Cmcm", "property": "orbital make-up of the electronic states", "method": {"name": "r²SCAN, with Löwdin's projections of the states", "program": "our DFT code", "known_error": "In our tests on 61 crystals, our DFT code and VASP agreed within 0.05 eV on a centre and 1 point on a share nine times in ten, but another choice of orbitals often changes a share by 10 to 60% of itself, and typically moves a centre by 0.1 eV, or by 0.3 for an early metal's d and 0.7 for a metal's p."}, "notes": ["Our DFT code projects the states on free atoms' orbitals, made orthogonal by Löwdin's method, and our own script averages over energy, so counts and shares are approximate.", "A shell's centre is the mean energy of the middle 80% of its filled states, over all its element's atoms, and its marks are the means around their 10% and 90% points. Its count includes its share of the bonds, so a formally empty shell has one too.", "Energies are from the Fermi level, and states are counted down to −12 eV, or −17 for Dy 5d and Al 3p. A shell may have gaps between its marks, so its centre is a mean and needn't be a level. Weight in a distant band can pull a mark far out, and the centre too.", "Densities of states are of both spins, and are converged to about 5%, except beside narrow peaks and in dips. Those at the Fermi level are averaged over about 0.1 eV, so beside a steep edge they take in its tail.", "The rest of the states lies in shells that aren't named, such as most elements' outer s, or in no orbital, as between the atoms. Most metals' empty p shells aren't projected on, so their neighbours' counts and shares take in part of that weight.", "The d shell of Dy is wide enough to take in part of the neighbours' states, so its weight in the filled states and at the Fermi level can be too high.", "The remaining notes are on the crystal's structure and ground state.", "Dy is calculated as trivalent, with its 4f electrons held in the core, so their moment and levels are left out. Its PAW file is pslibrary's, regenerated with an added f projector that was set by agreement with VASP."], "structure": {"cell": {"a": 4.038, "b": 15.335, "c": 6.571}, "sites": [["Dy", "4c", 0, 0.3822, 0.25], ["Ni", "4c", 0, 0.7265, 0.25], ["Al", "4a", 0, 0, 0], ["Al", "4c", 0, 0.577, 0.25], ["Al", "8f", 0, 0.1894, 0.0532]], "relaxed_in": "r²SCAN", "starting_structure": "a calculated one from the Materials Project"}, "values": {"filled_shells": {"Dy 5d": {"electrons_per_atom": 2.5, "centre_eV": -2.58, "lower_mark_eV": -6.1, "upper_mark_eV": -0.5}, "Ni 3d": {"electrons_per_atom": 8.9, "centre_eV": -2.62, "lower_mark_eV": -3.8, "upper_mark_eV": -1.5}, "Al 3p": {"electrons_per_atom": 2.2, "centre_eV": -3.54, "lower_mark_eV": -7.5, "upper_mark_eV": -0.9}}, "states_at_the_fermi_level_per_eV_per_atom": 0.32, "mean_states_per_eV_per_atom_in_ranges_from_the_fermi_level": {"−1.5 to 0 eV": 0.41, "−0.3 to 0 eV": 0.33, "0 to 0.3 eV": 0.26, "0 to 1.5 eV": 0.34}, "shares_at_the_fermi_level_percent": {"Al 3p": 45, "Dy 5d": 27, "Ni 3d": 14, "the rest": 14}, "states_at_the_fermi_level_per_eV_per_atom_of_its_element": {"Dy 5d": 0.52, "Ni 3d": 0.27, "Al 3p": 0.22}}, "ground_state": {"method": "r²SCAN", "program": "our DFT code", "energy_above_hull_meV_per_atom": 0, "magnetic_order_without_4f_moments": "none"}, "notes_on_the_results": {"notes": ["Within 1.5 eV of the Fermi level the density of states, per eV and atom and averaged over about 0.1 eV, is highest (0.80) at the lower end of that range. Within 1.5 eV of the Fermi level it is lowest (0.22) at +0.25 eV."]}, "run_times": {"this_property": ["Our DFT code, r²SCAN single point with density of states (12 atoms, 486 k-points, 2,890-point k-mesh for the density of states): 34 s on 16 vCPUs (AMD EPYC)."]}}